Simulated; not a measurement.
{"material": "amorphous Hf₀.₆Ga₀.₄O₁.₅₄N₀.₁₇ on GaN", "family": "amorphous insulators on GaN and silicon carbide", "design": {"channel": "GaN", "host": "Hf", "guest": "Ga", "share": 0.4, "nitrogen": 0.1}, "what": "one periodic stack of amorphous Hf₀.₆Ga₀.₄O₁.₅₄N₀.₁₇ and GaN(0001), with two interfaces", "formula": "Ga136Hf24H18N128O69", "method": "Quenched from the melt with the learned potential PET-MAD, and partly relaxed in r²SCAN with the channel's inner planes held. The barriers use this stack's line-up, HSE06 edges for the channel, and dielectric-dependent PBE0 edges for the vibrating glass. The channel is two mirrored halves, whose backs are capped with hydrogen and face each other across a gap.", "check_against_measurements": {"summary": "Barriers for holes were compared with 18 photoemission values from three groups, mostly of simple oxides on GaN. A change of insulator within one group's values was 0.63 eV off, against 1.03 eV for predicting no change, but among the metal oxides alone it was hardly better than predicting no change. Barriers for electrons failed the same check (1.6 eV off, no better than no change), and oxynitrides, the interface's own dipole and the other properties are unchecked.", "properties": {"barrier for holes": {"bar": "missed, with an error in a change of 0.63 eV, where 0.5 was allowed and predicting no change gives 1.03", "least_change_taken_as_resolved": "0.65 eV"}}, "failed": {"barrier for electrons": "an error in a change of 1.63 eV, against a bar of 0.50 and 1.60 for predicting no change"}}, "known_limit": "Against 12 measured cases on GaN and SiC, ten of this method's conduction edges were within about 0.8 eV, as often high as low. MgO's was about 3 eV too low, and that of an oxide of Al and Ti 1.5 eV too high. So a change in the barrier for electrons between insulators was no better than predicting none.", "caveats": ["By our own rule, a cell is partly crystallised if its cations' strongest Bragg peak is over half a perfect crystal's. Glassy ones have 0.15 to 0.4 of it, and some lie between.", "The hybrid's gaps of these glasses can miss those of real films by about 2 eV either way. Silica's is 9.9 eV against a measured 8.9 (Afanas'ev and Stesmans, 2000), and MgO's barriers on GaN are 2.3 eV for holes and 0.1 for electrons, against a measured 1.2 and 2.8 (Supardan and colleagues, 2019)."], "against_photoemission": "This very pair wasn't compared. In the check's HfO₂ on GaN, the barrier for holes is 0.31 eV above the median of 2 series of measurements (whose values span 1.3 eV). Nitrogen moves the valence edge, and this design may miss by another amount.", "quench_ps": 13.8, "partly_crystallised": false, "strongest_bragg_peak_of_the_cations": 0.317, "barriers_ev": {"electrons": 1.461, "holes": 0.425}, "r2scan_gap_at_one_k_point_ev": 1.744, "largest_force_left_ev_angstrom": 0.042, "structure_from_learned_potential": {"lattice_angstrom": [[9.567, 5.524, 0.0], [-9.567, 5.524, 0.0], [0.0, 0.0, 45.914]], "sites_fractional": [["Ga", 0.9966, 0.495, 0.6086], ["Ga", 0.168, 0.8282, 0.6093], ["Ga", 0.9975, 0.9971, 0.6112], ["Ga", 0.1715, 0.3356, 0.6123], ["Ga", 0.3328, 0.6644, 0.6104], ["Ga", 0.3341, 0.1685, 0.6131], ["Ga", 0.5071, 0.4998, 0.6102], ["Ga", 0.6602, 0.8295, 0.6103], ["Ga", 0.4982, 0.0011, 0.6124], ["Ga", 0.6685, 0.3318, 0.611], ["Ga", 0.8338, 0.6659, 0.6086], ["Ga", 0.8324, 0.1622, 0.6082], ["N", 0.1655, 0.661, 0.596], ["N", 0.3306, 0.0003, 0.5977], ["N", 0.1652, 0.1643, 0.5986], ["N", 0.3396, 0.5017, 0.597], ["N", 0.4961, 0.8341, 0.5971], ["N", 0.5017, 0.3304, 0.5969], ["N", 0.6683, 0.6683, 0.5963], ["N", 0.8312, 0.9941, 0.5966], ["N", 0.6661, 0.1657, 0.5968], ["N", 0.8313, 0.4977, 0.5961], ["N", 0.002, 0.8335, 0.5969], ["N", 0.0026, 0.33, 0.5967], ["Ga", 0.1669, 0.6661, 0.5538], ["Ga", 0.3335, 0.0009, 0.555], ["Ga", 0.167, 0.1665, 0.5553], ["Ga", 0.3342, 0.5003, 0.5546], ["Ga", 0.4993, 0.8339, 0.5546], ["Ga", 0.5, 0.3325, 0.5546], ["Ga", 0.6664, 0.6668, 0.554], ["Ga", 0.8332, 0.9987, 0.5542], ["Ga", 0.6659, 0.1665, 0.5544], ["Ga", 0.8325, 0.4991, 0.5538], ["Ga", 0.0006, 0.8339, 0.5543], ["Ga", 0.0012, 0.3329, 0.5542], ["N", 0.0, 0.5, 0.5406], ["N", 0.1667, 0.8333, 0.5406], ["N", 0.0, 0.0, 0.5406], ["N", 0.1667, 0.3333, 0.5406], ["N", 0.3333, 0.6667, 0.5406], ["N", 0.3333, 0.1667, 0.5406], ["N", 0.5, 0.5, 0.5406], ["N", 0.6667, 0.8333, 0.5406], ["N", 0.5, 0.0, 0.5406], ["N", 0.6667, 0.3333, 0.5406], ["N", 0.8333, 0.6667, 0.5406], ["N", 0.8333, 0.1667, 0.5406], ["Ga", 0.0, 0.5, 0.498], ["Ga", 0.1667, 0.8333, 0.498], ["Ga", 0.0, 0.0, 0.498], ["Ga", 0.1667, 0.3333, 0.498], ["Ga", 0.3333, 0.6667, 0.498], ["Ga", 0.3333, 0.1667, 0.498], ["Ga", 0.5, 0.5, 0.498], ["Ga", 0.6667, 0.8333, 0.498], ["Ga", 0.5, 0.0, 0.498], ["Ga", 0.6667, 0.3333, 0.498], ["Ga", 0.8333, 0.6667, 0.498], ["Ga", 0.8333, 0.1667, 0.498], ["N", 0.1667, 0.6667, 0.484], ["N", 0.3333, 1.0, 0.484], ["N", 0.1667, 0.1667, 0.484], ["N", 0.3333, 0.5, 0.484], ["N", 0.5, 0.8333, 0.484], ["N", 0.5, 0.3333, 0.484], ["N", 0.6667, 0.6667, 0.484], ["N", 0.8333, 1.0, 0.484], ["N", 0.6667, 0.1667, 0.484], ["N", 0.8333, 0.5, 0.484], ["N", 0.0, 0.8333, 0.484], ["N", 1.0, 0.3333, 0.484], ["Ga", 0.1667, 0.6667, 0.4414], ["Ga", 0.3333, 1.0, 0.4414], ["Ga", 0.1667, 0.1667, 0.4414], ["Ga", 0.3333, 0.5, 0.4414], ["Ga", 0.5, 0.8333, 0.4414], ["Ga", 0.5, 0.3333, 0.4414], ["Ga", 0.6667, 0.6667, 0.4414], ["Ga", 0.8333, 1.0, 0.4414], ["Ga", 0.6667, 0.1667, 0.4414], ["Ga", 0.8333, 0.5, 0.4414], ["Ga", 0.0, 0.8333, 0.4414], ["Ga", 1.0, 0.3333, 0.4414], ["N", 0.0, 0.5, 0.4274], ["N", 0.1667, 0.8333, 0.4274], ["N", 0.0, 0.0, 0.4274], ["N", 0.1667, 0.3333, 0.4274], ["N", 0.3333, 0.6667, 0.4274], ["N", 0.3333, 0.1667, 0.4274], ["N", 0.5, 0.5, 0.4274], ["N", 0.6667, 0.8333, 0.4274], ["N", 0.5, 0.0, 0.4274], ["N", 0.6667, 0.3333, 0.4274], ["N", 0.8333, 0.6667, 0.4274], ["N", 0.8333, 0.1667, 0.4274], ["Ga", 0.0, 0.5, 0.3848], ["Ga", 0.1667, 0.8333, 0.3848], ["Ga", 0.0, 0.0, 0.3848], ["Ga", 0.1667, 0.3333, 0.3848], ["Ga", 0.3333, 0.6667, 0.3848], ["Ga", 0.3333, 0.1667, 0.3848], ["Ga", 0.5, 0.5, 0.3848], ["Ga", 0.6667, 0.8333, 0.3848], ["Ga", 0.5, 0.0, 0.3848], ["Ga", 0.6667, 0.3333, 0.3848], ["Ga", 0.8333, 0.6667, 0.3848], ["Ga", 0.8333, 0.1667, 0.3848], ["N", 0.1667, 0.6667, 0.3709], ["N", 0.3333, 1.0, 0.3709], ["N", 0.1667, 0.1667, 0.3709], ["N", 0.3333, 0.5, 0.3709], ["N", 0.5, 0.8333, 0.3709], ["N", 0.5, 0.3333, 0.3709], ["N", 0.6667, 0.6667, 0.3709], ["N", 0.8333, 1.0, 0.3709], ["N", 0.6667, 0.1667, 0.3709], ["N", 0.8333, 0.5, 0.3709], ["N", 0.0, 0.8333, 0.3709], ["N", 1.0, 0.3333, 0.3709], ["H", 0.3333, 1.0, 0.3487], ["H", 0.1667, 0.1667, 0.3487], ["H", 0.3333, 0.5, 0.3487], ["H", 0.5, 0.8333, 0.3487], ["H", 0.6667, 0.6667, 0.3487], ["H", 0.6667, 0.1667, 0.3487], ["H", 0.8333, 0.5, 0.3487], ["H", 0.0, 0.8333, 0.3487], ["H", 1.0, 0.3333, 0.3487], ["Ga", 0.9961, 0.4988, 0.0004], ["Ga", 0.162, 0.8325, 0.0006], ["Ga", 0.9982, 0.0005, 0.001], ["Ga", 0.1676, 0.34, 0.9991], ["Ga", 0.3313, 0.6725, 0.001], ["Ga", 0.3326, 0.1691, 0.9978], ["Ga", 0.4954, 0.5012, 0.0027], ["Ga", 0.6605, 0.8329, 0.0018], ["Ga", 0.5008, 0.0035, 0.0004], ["Ga", 0.6643, 0.3356, 0.0032], ["Ga", 0.83, 0.6669, 0.0005], ["Ga", 0.837, 0.169, 0.9993], ["N", 0.1621, 0.666, 0.0141], ["N", 0.3308, 0.0015, 0.0128], ["N", 0.1656, 0.1702, 0.0124], ["N", 0.3309, 0.505, 0.0147], ["N", 0.4973, 0.8357, 0.0151], ["N", 0.4948, 0.3334, 0.0152], ["N", 0.6645, 0.6678, 0.0145], ["N", 0.83, 0.9999, 0.0139], ["N", 0.6703, 0.1696, 0.0137], ["N", 0.8334, 0.5034, 0.0149], ["N", 0.9963, 0.8335, 0.0146], ["N", 0.9993, 0.3346, 0.014], ["Ga", 0.166, 0.6664, 0.0566], ["Ga", 0.333, 0.0006, 0.056], ["Ga", 0.1673, 0.1677, 0.0558], ["Ga", 0.3325, 0.5005, 0.0569], ["Ga", 0.4995, 0.8335, 0.0571], ["Ga", 0.4985, 0.3326, 0.0571], ["Ga", 0.6669, 0.6669, 0.057], ["Ga", 0.8331, 0.0004, 0.0566], ["Ga", 0.6678, 0.1666, 0.0565], ["Ga", 0.8341, 0.501, 0.057], ["Ga", 0.9996, 0.8332, 0.0568], ["Ga", 0.0, 0.3334, 0.0564], ["N", 0.0, 0.5, 0.0705], ["N", 0.1667, 0.8333, 0.0705], ["N", 0.0, 0.0, 0.0705], ["N", 0.1667, 0.3333, 0.0705], ["N", 0.3333, 0.6667, 0.0705], ["N", 0.3333, 0.1667, 0.0705], ["N", 0.5, 0.5, 0.0705], ["N", 0.6667, 0.8333, 0.0705], ["N", 0.5, 0.0, 0.0705], ["N", 0.6667, 0.3333, 0.0705], ["N", 0.8333, 0.6667, 0.0705], ["N", 0.8333, 0.1667, 0.0705], ["Ga", 0.0, 0.5, 0.1131], ["Ga", 0.1667, 0.8333, 0.1131], ["Ga", 0.0, 0.0, 0.1131], ["Ga", 0.1667, 0.3333, 0.1131], ["Ga", 0.3333, 0.6667, 0.1131], ["Ga", 0.3333, 0.1667, 0.1131], ["Ga", 0.5, 0.5, 0.1131], ["Ga", 0.6667, 0.8333, 0.1131], ["Ga", 0.5, 0.0, 0.1131], ["Ga", 0.6667, 0.3333, 0.1131], ["Ga", 0.8333, 0.6667, 0.1131], ["Ga", 0.8333, 0.1667, 0.1131], ["N", 0.1667, 0.6667, 0.1271], ["N", 0.3333, 1.0, 0.1271], ["N", 0.1667, 0.1667, 0.1271], ["N", 0.3333, 0.5, 0.1271], ["N", 0.5, 0.8333, 0.1271], ["N", 0.5, 0.3333, 0.1271], ["N", 0.6667, 0.6667, 0.1271], ["N", 0.8333, 1.0, 0.1271], ["N", 0.6667, 0.1667, 0.1271], ["N", 0.8333, 0.5, 0.1271], ["N", 0.0, 0.8333, 0.1271], ["N", 1.0, 0.3333, 0.1271], ["Ga", 0.1667, 0.6667, 0.1697], ["Ga", 0.3333, 1.0, 0.1697], ["Ga", 0.1667, 0.1667, 0.1697], ["Ga", 0.3333, 0.5, 0.1697], ["Ga", 0.5, 0.8333, 0.1697], ["Ga", 0.5, 0.3333, 0.1697], ["Ga", 0.6667, 0.6667, 0.1697], ["Ga", 0.8333, 1.0, 0.1697], ["Ga", 0.6667, 0.1667, 0.1697], ["Ga", 0.8333, 0.5, 0.1697], ["Ga", 0.0, 0.8333, 0.1697], ["Ga", 1.0, 0.3333, 0.1697], ["N", 0.0, 0.5, 0.1836], ["N", 0.1667, 0.8333, 0.1836], ["N", 0.0, 0.0, 0.1836], ["N", 0.1667, 0.3333, 0.1836], ["N", 0.3333, 0.6667, 0.1836], ["N", 0.3333, 0.1667, 0.1836], ["N", 0.5, 0.5, 0.1836], ["N", 0.6667, 0.8333, 0.1836], ["N", 0.5, 0.0, 0.1836], ["N", 0.6667, 0.3333, 0.1836], ["N", 0.8333, 0.6667, 0.1836], ["N", 0.8333, 0.1667, 0.1836], ["Ga", 0.0, 0.5, 0.2263], ["Ga", 0.1667, 0.8333, 0.2263], ["Ga", 0.0, 0.0, 0.2263], ["Ga", 0.1667, 0.3333, 0.2263], ["Ga", 0.3333, 0.6667, 0.2263], ["Ga", 0.3333, 0.1667, 0.2263], ["Ga", 0.5, 0.5, 0.2263], ["Ga", 0.6667, 0.8333, 0.2263], ["Ga", 0.5, 0.0, 0.2263], ["Ga", 0.6667, 0.3333, 0.2263], ["Ga", 0.8333, 0.6667, 0.2263], ["Ga", 0.8333, 0.1667, 0.2263], ["N", 0.1667, 0.6667, 0.2402], ["N", 0.3333, 1.0, 0.2402], ["N", 0.1667, 0.1667, 0.2402], ["N", 0.3333, 0.5, 0.2402], ["N", 0.5, 0.8333, 0.2402], ["N", 0.5, 0.3333, 0.2402], ["N", 0.6667, 0.6667, 0.2402], ["N", 0.8333, 1.0, 0.2402], ["N", 0.6667, 0.1667, 0.2402], ["N", 0.8333, 0.5, 0.2402], ["N", 0.0, 0.8333, 0.2402], ["N", 1.0, 0.3333, 0.2402], ["H", 0.3333, 1.0, 0.2624], ["H", 0.1667, 0.1667, 0.2624], ["H", 0.3333, 0.5, 0.2624], ["H", 0.5, 0.8333, 0.2624], ["H", 0.6667, 0.6667, 0.2624], ["H", 0.6667, 0.1667, 0.2624], ["H", 0.8333, 0.5, 0.2624], ["H", 0.0, 0.8333, 0.2624], ["H", 1.0, 0.3333, 0.2624], ["Ga", 0.3166, 0.5421, 0.9388], ["Hf", 0.9498, 0.6816, 0.7936], ["O", 0.4825, 0.506, 0.9618], ["Hf", 0.1419, 0.6286, 0.6753], ["N", 0.7442, 0.5564, 0.7087], ["O", 0.1602, 0.3073, 0.9054], ["O", 0.5117, 0.4971, 0.8544], ["O", 0.5287, 0.0466, 0.8976], ["Hf", 0.8636, 0.3008, 0.6761], ["Hf", 0.299, 0.1903, 0.7332], ["O", 0.0355, 0.4412, 0.7001], ["O", 0.8018, 0.8252, 0.7041], ["O", 0.028, 0.4, 0.7605], ["O", 0.4258, 0.294, 0.7635], ["O", 0.1321, 0.2697, 0.846], ["O", 0.2265, 0.3092, 0.7105], ["Ga", 0.8209, 0.98, 0.9447], ["O", 0.9837, 0.4767, 0.6488], ["O", 0.053, 0.7816, 0.7011], ["N", 0.276, 0.5845, 0.8578], ["Ga", 0.4959, 0.3458, 0.9454], ["O", 0.4408, 0.9078, 0.7515], ["O", 0.8054, 0.6425, 0.8226], ["Hf", 0.6399, 0.6561, 0.9326], ["Hf", 0.8071, 0.4843, 0.9344], ["O", 0.9734, 0.4824, 0.9596], ["O", 0.2153, 0.3621, 0.6506], ["O", 0.8099, 0.656, 0.9593], ["O", 0.4061, 0.8098, 0.8104], ["N", 0.6151, 0.4648, 0.9143], ["Hf", 0.164, 0.1625, 0.8809], ["O", 0.8073, 0.4866, 0.7699], ["Hf", 0.2456, 0.7246, 0.8349], ["O", 0.5459, 0.499, 0.6499], ["Hf", 0.6391, 0.054, 0.7343], ["Ga", 0.7014, 0.5085, 0.6693], ["O", 0.6567, 0.3634, 0.9643], ["N", 0.8143, 0.8237, 0.9143], ["O", 0.8946, 0.7915, 0.7609], ["O", 0.6377, 0.8308, 0.6503], ["O", 0.8279, 0.1453, 0.6483], ["Ga", 1.0, 0.8187, 0.6646], ["O", 0.8355, 0.1651, 0.7497], ["O", 0.6537, 0.8301, 0.9604], ["O", 0.348, 0.1897, 0.9579], ["O", 0.8654, 0.2646, 0.8133], ["Hf", 0.935, 0.1433, 0.8296], ["O", 0.8878, 0.1649, 0.9593], ["Ga", 0.6266, 0.6499, 0.714], ["O", 0.6636, 0.8926, 0.7548], ["Hf", 0.7751, 0.9168, 0.8791], ["O", 0.6211, 0.7299, 0.7996], ["O", 0.9668, 0.9602, 0.6527], ["O", 0.6836, 0.2026, 0.6996], ["O", 0.6133, 0.9282, 0.6979], ["Hf", 0.826, 0.313, 0.7755], ["O", 0.9135, 0.1574, 0.6977], ["O", 0.1222, 0.8038, 0.9611], ["Hf", 0.995, 0.8386, 0.9316], ["Hf", 0.4999, 0.888, 0.9294], ["Hf", 0.4955, 0.1698, 0.6782], ["O", 0.176, 0.3881, 0.96], ["O", 0.3316, 0.6971, 0.9604], ["Hf", 0.4789, 0.7622, 0.7763], ["O", 0.3042, 0.8396, 0.9172], ["O", 0.1585, 0.5361, 0.918], ["N", 0.4844, 0.3277, 0.705], ["N", 0.924, 0.0103, 0.7989], ["O", 0.0882, 0.8695, 0.8046], ["O", 0.7204, 0.0048, 0.9127], ["O", 0.3622, 0.2085, 0.6529], ["O", 0.9542, 0.3166, 0.8836], ["O", 0.3155, 0.6695, 0.6512], ["Ga", 0.8924, 0.7278, 0.723], ["O", 0.6662, 0.3158, 0.8657], ["Ga", 0.1376, 0.413, 0.8711], ["O", 0.2609, 0.8818, 0.857], ["O", 0.6337, 0.2176, 0.7563], ["Ga", 0.0705, 0.9935, 0.7798], ["Ga", 0.145, 0.579, 0.7703], ["O", 0.488, 0.0261, 0.6511], ["Hf", 0.6117, 0.4108, 0.7445], ["N", 0.4727, 0.6633, 0.9132], ["Ga", 0.1555, 0.6859, 0.9361], ["Hf", 0.0427, 0.2681, 0.7311], ["Hf", 0.3687, 0.3911, 0.6768], ["Ga", 0.7812, 0.8643, 0.7789], ["O", 0.842, 0.6635, 0.6492], ["O", 0.9669, 0.0197, 0.8641], ["O", 0.5892, 0.5812, 0.7506], ["Hf", 0.0031, 0.3392, 0.9306], ["O", 0.1067, 0.1555, 0.7534], ["O", 0.4685, 0.6098, 0.6934], ["O", 0.082, 0.6041, 0.8079], ["O", 0.3539, 0.0476, 0.7083], ["O", 0.3123, 0.5978, 0.7636], ["Hf", 0.7282, 0.1997, 0.8831], ["Ga", 0.6462, 0.6383, 0.8307], ["Hf", 0.2595, 0.8669, 0.7325], ["O", 0.9743, 0.9707, 0.9609], ["O", 0.9801, 0.6562, 0.9162], ["Hf", 0.7978, 0.9689, 0.6762], ["O", 0.691, 0.3427, 0.6532], ["N", 0.3614, 0.2001, 0.879], ["Hf", 0.3285, 0.0025, 0.89], ["O", 0.0997, 0.7029, 0.7543], ["O", 0.5259, 0.0045, 0.9615], ["O", 0.137, 0.787, 0.6492], ["O", 0.625, 0.7582, 0.8581], ["O", 0.3018, 0.7537, 0.7015], ["Ga", 0.536, 0.3651, 0.8769], ["O", 0.1369, 0.9835, 0.9048], ["Ga", 0.4678, 0.7698, 0.6787], ["O", 0.7576, 0.0679, 0.8553], ["O", 0.7999, 0.3083, 0.9216], ["O", 0.2018, 0.9935, 0.753], ["Ga", 0.4468, 0.6158, 0.8728]]}, "structure_after_r2scan": {"lattice_angstrom": [[9.567, 5.524, 0.0], [-9.567, 5.524, 0.0], [0.0, 0.0, 45.914]], "sites_fractional": [["Ga", 0.9976, 0.4969, 0.6091], ["Ga", 0.1679, 0.8298, 0.6094], ["Ga", 0.9979, 0.9982, 0.6112], ["Ga", 0.172, 0.3369, 0.6123], ["Ga", 0.332, 0.6655, 0.6109], ["Ga", 0.3349, 0.1703, 0.6133], ["Ga", 0.5071, 0.5009, 0.6104], ["Ga", 0.6607, 0.8314, 0.6106], ["Ga", 0.4982, 0.0017, 0.6128], ["Ga", 0.6688, 0.3331, 0.6114], ["Ga", 0.8337, 0.6665, 0.609], ["Ga", 0.8333, 0.1639, 0.6087], ["N", 0.1656, 0.6626, 0.5961], ["N", 0.3313, 0.0018, 0.5979], ["N", 0.1659, 0.1655, 0.5985], ["N", 0.3401, 0.5034, 0.5971], ["N", 0.4961, 0.835, 0.5972], ["N", 0.5025, 0.3318, 0.597], ["N", 0.6687, 0.6697, 0.5965], ["N", 0.8317, 0.9959, 0.5967], ["N", 0.6666, 0.1668, 0.5972], ["N", 0.8319, 0.4987, 0.5963], ["N", 0.0014, 0.8341, 0.5968], ["N", 0.003, 0.3317, 0.5968], ["Ga", 0.1669, 0.6662, 0.554], ["Ga", 0.3336, 0.0012, 0.5552], ["Ga", 0.167, 0.1667, 0.5554], ["Ga", 0.3344, 0.5007, 0.5548], ["Ga", 0.4992, 0.8339, 0.5548], ["Ga", 0.5002, 0.3327, 0.5547], ["Ga", 0.6665, 0.6671, 0.5543], ["Ga", 0.8332, 0.999, 0.5544], ["Ga", 0.6659, 0.1666, 0.5547], ["Ga", 0.8326, 0.4993, 0.5541], ["Ga", 0.0004, 0.8339, 0.5544], ["Ga", 0.0012, 0.3332, 0.5545], ["N", 0.0, 0.5, 0.5406], ["N", 0.1667, 0.8333, 0.5406], ["N", 0.0, 0.0, 0.5406], ["N", 0.1667, 0.3333, 0.5406], ["N", 0.3333, 0.6667, 0.5406], ["N", 0.3333, 0.1667, 0.5406], ["N", 0.5, 0.5, 0.5406], ["N", 0.6667, 0.8333, 0.5406], ["N", 0.5, 0.0, 0.5406], ["N", 0.6667, 0.3333, 0.5406], ["N", 0.8333, 0.6667, 0.5406], ["N", 0.8333, 0.1667, 0.5406], ["Ga", 0.0, 0.5, 0.498], ["Ga", 0.1667, 0.8333, 0.498], ["Ga", 0.0, 0.0, 0.498], ["Ga", 0.1667, 0.3333, 0.498], ["Ga", 0.3333, 0.6667, 0.498], ["Ga", 0.3333, 0.1667, 0.498], ["Ga", 0.5, 0.5, 0.498], ["Ga", 0.6667, 0.8333, 0.498], ["Ga", 0.5, 0.0, 0.498], ["Ga", 0.6667, 0.3333, 0.498], ["Ga", 0.8333, 0.6667, 0.498], ["Ga", 0.8333, 0.1667, 0.498], ["N", 0.1667, 0.6667, 0.484], ["N", 0.3333, 1.0, 0.484], ["N", 0.1667, 0.1667, 0.484], ["N", 0.3333, 0.5, 0.484], ["N", 0.5, 0.8333, 0.484], ["N", 0.5, 0.3333, 0.484], ["N", 0.6667, 0.6667, 0.484], ["N", 0.8333, 1.0, 0.484], ["N", 0.6667, 0.1667, 0.484], ["N", 0.8333, 0.5, 0.484], ["N", 0.0, 0.8333, 0.484], ["N", 1.0, 0.3333, 0.484], ["Ga", 0.1667, 0.6667, 0.4414], ["Ga", 0.3333, 1.0, 0.4414], ["Ga", 0.1667, 0.1667, 0.4414], ["Ga", 0.3333, 0.5, 0.4414], ["Ga", 0.5, 0.8333, 0.4414], ["Ga", 0.5, 0.3333, 0.4414], ["Ga", 0.6667, 0.6667, 0.4414], ["Ga", 0.8333, 1.0, 0.4414], ["Ga", 0.6667, 0.1667, 0.4414], ["Ga", 0.8333, 0.5, 0.4414], ["Ga", 0.0, 0.8333, 0.4414], ["Ga", 1.0, 0.3333, 0.4414], ["N", 0.0, 0.5, 0.4274], ["N", 0.1667, 0.8333, 0.4274], ["N", 0.0, 0.0, 0.4274], ["N", 0.1667, 0.3333, 0.4274], ["N", 0.3333, 0.6667, 0.4274], ["N", 0.3333, 0.1667, 0.4274], ["N", 0.5, 0.5, 0.4274], ["N", 0.6667, 0.8333, 0.4274], ["N", 0.5, 0.0, 0.4274], ["N", 0.6667, 0.3333, 0.4274], ["N", 0.8333, 0.6667, 0.4274], ["N", 0.8333, 0.1667, 0.4274], ["Ga", 0.0, 0.5, 0.3848], ["Ga", 0.1667, 0.8333, 0.3848], ["Ga", 0.0, 0.0, 0.3848], ["Ga", 0.1667, 0.3333, 0.3848], ["Ga", 0.3333, 0.6667, 0.3848], ["Ga", 0.3333, 0.1667, 0.3848], ["Ga", 0.5, 0.5, 0.3848], ["Ga", 0.6667, 0.8333, 0.3848], ["Ga", 0.5, 0.0, 0.3848], ["Ga", 0.6667, 0.3333, 0.3848], ["Ga", 0.8333, 0.6667, 0.3848], ["Ga", 0.8333, 0.1667, 0.3848], ["N", 0.1667, 0.6667, 0.3709], ["N", 0.3333, 1.0, 0.3709], ["N", 0.1667, 0.1667, 0.3709], ["N", 0.3333, 0.5, 0.3709], ["N", 0.5, 0.8333, 0.3709], ["N", 0.5, 0.3333, 0.3709], ["N", 0.6667, 0.6667, 0.3709], ["N", 0.8333, 1.0, 0.3709], ["N", 0.6667, 0.1667, 0.3709], ["N", 0.8333, 0.5, 0.3709], ["N", 0.0, 0.8333, 0.3709], ["N", 1.0, 0.3333, 0.3709], ["H", 0.3333, 1.0, 0.3487], ["H", 0.1667, 0.1667, 0.3487], ["H", 0.3333, 0.5, 0.3487], ["H", 0.5, 0.8333, 0.3487], ["H", 0.6667, 0.6667, 0.3487], ["H", 0.6667, 0.1667, 0.3487], ["H", 0.8333, 0.5, 0.3487], ["H", 0.0, 0.8333, 0.3487], ["H", 1.0, 0.3333, 0.3487], ["Ga", 0.9981, 0.4974, 0.0003], ["Ga", 0.1639, 0.831, 0.0001], ["Ga", 0.0004, 0.9989, 0.0005], ["Ga", 0.1694, 0.3386, 0.9991], ["Ga", 0.3331, 0.6709, 0.0007], ["Ga", 0.3346, 0.1683, 0.9978], ["Ga", 0.4975, 0.4999, 0.0025], ["Ga", 0.662, 0.8314, 0.0015], ["Ga", 0.5022, 0.0018, 0.0002], ["Ga", 0.6663, 0.3341, 0.0031], ["Ga", 0.832, 0.6655, 0.0001], ["Ga", 0.839, 0.1668, 0.999], ["N", 0.1643, 0.6649, 0.0141], ["N", 0.3325, 0.0002, 0.0128], ["N", 0.1671, 0.1687, 0.0125], ["N", 0.333, 0.5039, 0.0146], ["N", 0.499, 0.8343, 0.015], ["N", 0.4972, 0.3326, 0.0152], ["N", 0.6667, 0.6669, 0.0144], ["N", 0.8321, 0.9982, 0.0138], ["N", 0.672, 0.1679, 0.0136], ["N", 0.8353, 0.5023, 0.0148], ["N", 0.9984, 0.8321, 0.0143], ["N", 0.0008, 0.3329, 0.014], ["Ga", 0.1662, 0.6663, 0.0565], ["Ga", 0.3332, 0.0004, 0.0558], ["Ga", 0.1673, 0.1675, 0.0557], ["Ga", 0.3327, 0.5005, 0.0568], ["Ga", 0.4996, 0.8333, 0.057], ["Ga", 0.4988, 0.3327, 0.057], ["Ga", 0.6671, 0.6668, 0.0568], ["Ga", 0.8333, 0.0002, 0.0564], ["Ga", 0.6679, 0.1664, 0.0564], ["Ga", 0.8343, 0.501, 0.0569], ["Ga", 0.9997, 0.833, 0.0566], ["Ga", 0.0001, 0.3332, 0.0563], ["N", 0.0, 0.5, 0.0705], ["N", 0.1667, 0.8333, 0.0705], ["N", 0.0, 0.0, 0.0705], ["N", 0.1667, 0.3333, 0.0705], ["N", 0.3333, 0.6667, 0.0705], ["N", 0.3333, 0.1667, 0.0705], ["N", 0.5, 0.5, 0.0705], ["N", 0.6667, 0.8333, 0.0705], ["N", 0.5, 0.0, 0.0705], ["N", 0.6667, 0.3333, 0.0705], ["N", 0.8333, 0.6667, 0.0705], ["N", 0.8333, 0.1667, 0.0705], ["Ga", 0.0, 0.5, 0.1131], ["Ga", 0.1667, 0.8333, 0.1131], ["Ga", 0.0, 0.0, 0.1131], ["Ga", 0.1667, 0.3333, 0.1131], ["Ga", 0.3333, 0.6667, 0.1131], ["Ga", 0.3333, 0.1667, 0.1131], ["Ga", 0.5, 0.5, 0.1131], ["Ga", 0.6667, 0.8333, 0.1131], ["Ga", 0.5, 0.0, 0.1131], ["Ga", 0.6667, 0.3333, 0.1131], ["Ga", 0.8333, 0.6667, 0.1131], ["Ga", 0.8333, 0.1667, 0.1131], ["N", 0.1667, 0.6667, 0.1271], ["N", 0.3333, 1.0, 0.1271], ["N", 0.1667, 0.1667, 0.1271], ["N", 0.3333, 0.5, 0.1271], ["N", 0.5, 0.8333, 0.1271], ["N", 0.5, 0.3333, 0.1271], ["N", 0.6667, 0.6667, 0.1271], ["N", 0.8333, 1.0, 0.1271], ["N", 0.6667, 0.1667, 0.1271], ["N", 0.8333, 0.5, 0.1271], ["N", 0.0, 0.8333, 0.1271], ["N", 1.0, 0.3333, 0.1271], ["Ga", 0.1667, 0.6667, 0.1697], ["Ga", 0.3333, 1.0, 0.1697], ["Ga", 0.1667, 0.1667, 0.1697], ["Ga", 0.3333, 0.5, 0.1697], ["Ga", 0.5, 0.8333, 0.1697], ["Ga", 0.5, 0.3333, 0.1697], ["Ga", 0.6667, 0.6667, 0.1697], ["Ga", 0.8333, 1.0, 0.1697], ["Ga", 0.6667, 0.1667, 0.1697], ["Ga", 0.8333, 0.5, 0.1697], ["Ga", 0.0, 0.8333, 0.1697], ["Ga", 1.0, 0.3333, 0.1697], ["N", 0.0, 0.5, 0.1836], ["N", 0.1667, 0.8333, 0.1836], ["N", 0.0, 0.0, 0.1836], ["N", 0.1667, 0.3333, 0.1836], ["N", 0.3333, 0.6667, 0.1836], ["N", 0.3333, 0.1667, 0.1836], ["N", 0.5, 0.5, 0.1836], ["N", 0.6667, 0.8333, 0.1836], ["N", 0.5, 0.0, 0.1836], ["N", 0.6667, 0.3333, 0.1836], ["N", 0.8333, 0.6667, 0.1836], ["N", 0.8333, 0.1667, 0.1836], ["Ga", 0.0, 0.5, 0.2263], ["Ga", 0.1667, 0.8333, 0.2263], ["Ga", 0.0, 0.0, 0.2263], ["Ga", 0.1667, 0.3333, 0.2263], ["Ga", 0.3333, 0.6667, 0.2263], ["Ga", 0.3333, 0.1667, 0.2263], ["Ga", 0.5, 0.5, 0.2263], ["Ga", 0.6667, 0.8333, 0.2263], ["Ga", 0.5, 0.0, 0.2263], ["Ga", 0.6667, 0.3333, 0.2263], ["Ga", 0.8333, 0.6667, 0.2263], ["Ga", 0.8333, 0.1667, 0.2263], ["N", 0.1667, 0.6667, 0.2402], ["N", 0.3333, 1.0, 0.2402], ["N", 0.1667, 0.1667, 0.2402], ["N", 0.3333, 0.5, 0.2402], ["N", 0.5, 0.8333, 0.2402], ["N", 0.5, 0.3333, 0.2402], ["N", 0.6667, 0.6667, 0.2402], ["N", 0.8333, 1.0, 0.2402], ["N", 0.6667, 0.1667, 0.2402], ["N", 0.8333, 0.5, 0.2402], ["N", 0.0, 0.8333, 0.2402], ["N", 1.0, 0.3333, 0.2402], ["H", 0.3333, 1.0, 0.2624], ["H", 0.1667, 0.1667, 0.2624], ["H", 0.3333, 0.5, 0.2624], ["H", 0.5, 0.8333, 0.2624], ["H", 0.6667, 0.6667, 0.2624], ["H", 0.6667, 0.1667, 0.2624], ["H", 0.8333, 0.5, 0.2624], ["H", 0.0, 0.8333, 0.2624], ["H", 1.0, 0.3333, 0.2624], ["Ga", 0.3208, 0.5372, 0.9385], ["Hf", 0.9628, 0.6912, 0.7941], ["O", 0.4874, 0.5025, 0.9618], ["Hf", 0.1389, 0.6361, 0.6764], ["N", 0.7399, 0.5596, 0.7094], ["O", 0.1653, 0.2987, 0.9059], ["O", 0.5222, 0.4915, 0.8541], ["O", 0.5329, 0.0424, 0.8983], ["Hf", 0.8647, 0.304, 0.6767], ["Hf", 0.3005, 0.1964, 0.7333], ["O", 0.0334, 0.4465, 0.701], ["O", 0.8107, 0.8297, 0.7033], ["O", 0.0257, 0.4067, 0.7611], ["O", 0.4274, 0.3048, 0.7637], ["O", 0.1397, 0.2651, 0.846], ["O", 0.2243, 0.3099, 0.71], ["Ga", 0.8253, 0.9741, 0.9441], ["O", 0.987, 0.4808, 0.6492], ["O", 0.0499, 0.7725, 0.7003], ["N", 0.2831, 0.5751, 0.8582], ["Ga", 0.5002, 0.3418, 0.945], ["O", 0.4473, 0.9076, 0.7512], ["O", 0.8248, 0.6461, 0.8251], ["Hf", 0.6445, 0.6505, 0.9323], ["Hf", 0.8118, 0.4789, 0.9342], ["O", 0.9778, 0.4793, 0.9598], ["O", 0.2161, 0.3652, 0.6504], ["O", 0.8139, 0.6516, 0.9592], ["O", 0.4129, 0.7648, 0.8055], ["N", 0.6203, 0.4597, 0.914], ["Hf", 0.1698, 0.1561, 0.8805], ["O", 0.8067, 0.4939, 0.7706], ["Hf", 0.2661, 0.7151, 0.8326], ["O", 0.5459, 0.4999, 0.6498], ["Hf", 0.6417, 0.0562, 0.7352], ["Ga", 0.6994, 0.5084, 0.6698], ["O", 0.6603, 0.3573, 0.9641], ["N", 0.8184, 0.8197, 0.9142], ["O", 0.899, 0.7931, 0.7613], ["O", 0.6404, 0.8376, 0.6504], ["O", 0.8323, 0.1499, 0.6486], ["Ga", 0.996, 0.8188, 0.665], ["O", 0.8369, 0.1705, 0.7511], ["O", 0.6571, 0.827, 0.9603], ["O", 0.351, 0.1883, 0.9582], ["O", 0.8698, 0.267, 0.8139], ["Hf", 0.9393, 0.1454, 0.8302], ["O", 0.8907, 0.1596, 0.9594], ["Ga", 0.6316, 0.6596, 0.7121], ["O", 0.6718, 0.8945, 0.7548], ["Hf", 0.7792, 0.9127, 0.8785], ["O", 0.6363, 0.7207, 0.7992], ["O", 0.9665, 0.9619, 0.6525], ["O", 0.683, 0.2025, 0.6996], ["O", 0.6171, 0.9302, 0.6986], ["Hf", 0.8273, 0.3193, 0.7765], ["O", 0.9141, 0.1615, 0.6988], ["O", 0.1268, 0.7999, 0.9608], ["Hf", 0.0009, 0.8344, 0.9308], ["Hf", 0.5039, 0.883, 0.9293], ["Hf", 0.4955, 0.1708, 0.6786], ["O", 0.1799, 0.3836, 0.9601], ["O", 0.3341, 0.6918, 0.9602], ["Hf", 0.4919, 0.7251, 0.7702], ["O", 0.3075, 0.8318, 0.9161], ["O", 0.1605, 0.5286, 0.9178], ["N", 0.485, 0.3309, 0.7053], ["N", 0.9302, 0.0162, 0.7993], ["O", 0.0948, 0.88, 0.805], ["O", 0.7258, 0.0009, 0.9126], ["O", 0.3632, 0.2103, 0.653], ["O", 0.9588, 0.3042, 0.8834], ["O", 0.3135, 0.6755, 0.6512], ["Ga", 0.8957, 0.7267, 0.7239], ["O", 0.6723, 0.3088, 0.8656], ["Ga", 0.1438, 0.4059, 0.8715], ["O", 0.2958, 0.8826, 0.8533], ["O", 0.6361, 0.2273, 0.7557], ["Ga", 0.079, 0.0044, 0.7802], ["Ga", 0.1537, 0.5863, 0.7687], ["O", 0.4886, 0.0249, 0.6516], ["Hf", 0.6118, 0.4146, 0.7453], ["N", 0.4764, 0.6573, 0.9131], ["Ga", 0.1593, 0.6806, 0.9356], ["Hf", 0.0447, 0.2759, 0.732], ["Hf", 0.3678, 0.395, 0.677], ["Ga", 0.7895, 0.869, 0.7796], ["O", 0.8404, 0.6626, 0.6495], ["O", 0.9704, 0.0161, 0.8643], ["O", 0.5749, 0.5961, 0.7492], ["Hf", 0.0081, 0.3316, 0.9305], ["O", 0.1121, 0.1661, 0.7544], ["O", 0.4707, 0.6157, 0.692], ["O", 0.0953, 0.6108, 0.807], ["O", 0.3552, 0.0512, 0.7086], ["O", 0.3064, 0.5884, 0.7559], ["Hf", 0.732, 0.1923, 0.8833], ["Ga", 0.6609, 0.6353, 0.8312], ["Hf", 0.2706, 0.8746, 0.7335], ["O", 0.9794, 0.9669, 0.9605], ["O", 0.9838, 0.651, 0.9161], ["Hf", 0.8013, 0.9746, 0.6766], ["O", 0.6919, 0.3444, 0.6535], ["N", 0.367, 0.1928, 0.879], ["Hf", 0.3347, 0.9922, 0.8878], ["O", 0.1054, 0.7112, 0.7542], ["O", 0.5257, 0.9977, 0.9614], ["O", 0.1352, 0.7918, 0.6489], ["O", 0.6309, 0.7522, 0.8579], ["O", 0.3048, 0.7621, 0.701], ["Ga", 0.542, 0.3577, 0.8765], ["O", 0.1416, 0.9715, 0.9028], ["Ga", 0.4678, 0.7777, 0.678], ["O", 0.7581, 0.0612, 0.8552], ["O", 0.808, 0.3063, 0.9212], ["O", 0.2054, 0.0003, 0.7529], ["Ga", 0.4549, 0.6073, 0.8725]]}, "definitions": "The barrier for holes is the channel's valence edge less the insulator's, and that for electrons is the insulator's conduction edge less the channel's. By our own rule, the glass's valence edge passes over one filled level for every 20 anions, which in oxides usually puts it 0.2 to 0.7 eV under the highest, and with nitrogen can put it further. Its conduction edge passes over up to as many empty levels that are spread over fewer than ten atoms.", "run_times": ["r²SCAN and HSE06 on the channel's crystal (4 atoms): 11 s on 16 vCPUs (Intel Xeon).", "melt, quench and vibrations of the glass with PET-MAD, 6 runs (109 atoms): 2,004 to 2,450 s each on 4 vCPUs (AMD EPYC).", "r²SCAN relaxation of the glass in the DFT code, 6 runs (109 atoms): 331 to 1,352 s each on 16 vCPUs (Intel Xeon).", "levels of the glass in the DFT code, once with HSE06 and twice with dielectric-dependent PBE0, 6 runs (109 atoms): 667 to 1,414 s each on 16 vCPUs (Intel Xeon).", "melt and quench of the insulator on the channel with PET-MAD, 10 runs (285 atoms): 552 to 1,284 s each on 16 vCPUs (AMD EPYC, Intel Xeon).", "r²SCAN relaxation of the stack in the DFT code, 10 runs (375 atoms): 332 to 1,032 s each on 16 vCPUs (AMD EPYC, Intel Xeon)."]}